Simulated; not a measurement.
{"material": "Pm-3m SrTl(111) on Fm-3m Au(111)", "family": "joints between two conductors", "design": {"substrate": "Au", "film": "SrTl", "fit": 1}, "method": "One abrupt interface between two stoichiometric slabs in vacuum, at 0 K, with the film strained to the substrate. Indices are on the axes of each space group's standard setting. Each crystal was relaxed beforehand in r²SCAN+rVV10 in VASP. The learned potential PET-MAD ranked its faces and endings, and with D3 chose the arrangement, and but for magnetic metals and some other magnets set the film's thinning and inner displacements and each slab's far face, which DFT holds as they are. r²SCAN+rVV10 in our DFT code (PAW, 480 eV, dipole correction) relaxed up to 6 Å on each side of the interface, and the same atoms of each slab alone, for up to three pairs of endings. The values are those of the pair with the highest work of separation less the cost of its two cuts, which is the potential's less what the bare slabs gain in DFT.", "check_against_measurements": {"summary": "The works were compared with published values for 30 pairs. The 6 pairs of solid elements, whose values rest on estimated surface energies, were 0.27 J/m² off (root mean square), but the 24 of a metal on a carbide, nitride or boride, mostly measured as liquid drops and then raised by 28% (the median by which the solid metals' calculated surface energies exceed their liquids' measured surface tensions), were 1.3 J/m² too high on average, and their differences hardly beat predicting none (1.15 against 1.26 J/m²). The work functions of 41 faces, nearly all of elements, were 0.31 eV off, and 0.11 eV too low on average. Works between other compounds, and the distance, are unchecked. About a fifth of the library was added after this comparison: most of its magnets, ordered alloys and semimetals, every crystal of over 24 atoms, and those with Pr, Nd or a noble gas.", "properties": {"work of separation": {"bar": "missed, with an error in a change of 1.18 J/m², against a bar of 0.45 and 1.44 for predicting no change", "least_change_taken_as_resolved": "1.45 J/m²"}, "contact potential": {"bar": "missed, with an error in a change of 0.41 eV, against a bar of 0.30 and 0.82 for predicting no change", "least_change_taken_as_resolved": "0.45 eV"}}}, "warnings": ["Nothing tests how far the two crystals would react in time, or whether this interface could be grown. Other faces, endings or oxygen contents can give very different values."], "substrate": {"formula": "Au", "space_group": "Fm-3m", "lattice_lengths_A": [4.112, 4.112, 4.112], "face": "(111)", "cells_in_the_ending": 1, "outer_planes_before_relaxing": "Au, Au at 2.4 Å", "bare_work_function_eV": 5.16}, "film": {"formula": "SrTl", "space_group": "Pm-3m", "lattice_lengths_A": [4.033, 4.033, 4.033], "face": "(111)", "cells_in_the_ending": 1, "outer_planes_before_relaxing": "Tl, Sr at 1.2 Å, Tl at 2.3 Å", "on_the_relaxed_bare_face": "each element's outermost atom lies at a depth of 0.0 Å for Tl and 0.8 Å for Sr", "note": "The lattice lengths are the unstrained crystal's, and the bare levels the strained film's.", "bare_work_function_eV": 3.49}, "fit": "1 cell of SrTl(111) on 4 of Au(111), with [01-1] along [10-1], in 29.3 Å² and 30 atoms; the film is strained by +1.9% and +1.9% in the plane and −0.5% along its normal", "values": {"work_of_separation_J_per_m2": 1.97, "shortest_distance_across_A": 2.83, "contact_potential_eV": -1.67}, "standard_errors": {}, "definitions": {"work_of_separation_J_per_m2": "The energy to part the interface into two relaxed slabs, with the film still strained.", "shortest_distance_across_A": "The shortest distance between an atom of the substrate and one of the film.", "contact_potential_eV": "The film's work function less the substrate's, on the bare faces that join."}, "search": ["the learned potential PET-MAD, with D3's dispersion, relaxed 32 placings of 2 pairs of endings, and has a work of separation of 1.86 J/m² for this one", "SrTl ends, before relaxing and in one cell of its face, in Tl, Sr at 1.2 Å, Tl at 2.3 Å"], "other_endings": ["in the same DFT with SrTl ending in Sr, Tl at 1.2 Å, Sr at 2.3 Å, which ranks 0.25 J/m² behind: contact potential −2.61 eV and work of separation 1.72 J/m², with a bare work function of 2.55 eV for SrTl and Sr–Au nearest across (its joined cell's furthest atom, of Au, moved 0.55 Å)"], "bonding": "shortest distance across 2.83 Å (Tl–Au, the film's atom first); contacts within 1.17 times their covalent radii and 0.7 Å of both atoms' shortest: Tl–Au 10.2 per nm² at 2.83–2.84 Å, Sr–Au 10.2 per nm² at 3.23–3.24 Å", "structure": {"cell_A": [[5.815, 0.0, 0.0], [-2.907, 5.036, 0.0], [0.0, 0.0, 35.84]], "symbols": "Au Au Au Au Au Au Au Au Au Au Au Au Au Au Au Au Au Au Au Au Sr Tl Sr Tl Sr Tl Sr Tl Sr Tl", "substrate_atoms": 20, "positions_from_the_learned_potential_A": [[0.0, 1.68, 7.02], [2.91, 5.03, 9.44], [1.45, 0.84, 11.81], [0.0, 1.67, 14.2], [-2.9, 5.02, 16.77], [-1.45, 4.19, 7.02], [4.36, 2.51, 9.44], [0.0, 3.36, 11.81], [-1.46, 4.2, 14.21], [4.35, 2.49, 16.6], [2.91, 1.68, 7.02], [0.0, 5.03, 9.44], [4.36, 0.84, 11.81], [2.91, 1.68, 14.2], [2.92, 0.02, 16.6], [1.46, 4.19, 7.02], [1.45, 2.51, 9.44], [2.91, 3.36, 11.81], [1.47, 4.2, 14.2], [1.49, 2.49, 16.6], [0.01, 3.37, 28.82], [0.01, 0.02, 27.81], [2.92, 1.69, 26.59], [0.02, 3.37, 25.43], [0.01, 0.01, 24.29], [2.92, 1.69, 23.0], [0.01, 3.37, 22.07], [0.01, 0.01, 20.7], [2.92, 1.69, 19.39], [0.02, 3.36, 18.89]], "relaxed_positions_A": [[0.0, 1.68, 7.02], [2.91, 5.03, 9.44], [1.45, 0.84, 11.81], [0.01, 1.66, 14.17], [-2.88, 5.02, 16.75], [-1.45, 4.19, 7.02], [4.36, 2.51, 9.44], [0.0, 3.36, 11.81], [-1.45, 4.2, 14.17], [4.37, 2.48, 16.55], [2.91, 1.68, 7.02], [0.0, 5.03, 9.44], [4.36, 0.84, 11.81], [2.92, 1.67, 14.16], [2.94, 0.01, 16.55], [1.46, 4.19, 7.02], [1.45, 2.51, 9.44], [2.91, 3.36, 11.81], [1.48, 4.19, 14.17], [1.51, 2.48, 16.55], [0.02, 3.36, 28.82], [0.02, 0.01, 27.8], [2.93, 1.68, 26.58], [0.02, 3.36, 25.43], [0.02, -0.0, 24.28], [2.94, 1.67, 22.98], [0.02, 3.35, 22.04], [0.05, -0.02, 20.72], [2.95, 1.66, 19.33], [0.04, 3.34, 18.82]], "largest_force_eV_per_A": 0.013}, "run_times": ["structure search with the learned potential PET-MAD and D3 (30 atoms): 82 s on 16 vCPUs (AMD EPYC).", "r²SCAN+rVV10 relaxation of a slab in our DFT code, 5 runs (10 to 30 atoms): 15 to 67 s each on 16 vCPUs (AMD EPYC).", "r²SCAN+rVV10 single point of a slab in our DFT code, 5 runs (10 to 30 atoms): 9 to 63 s each on 16 vCPUs (AMD EPYC)."]}